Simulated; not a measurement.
{"formula": "EuPt2As2", "space_group": "P4/nmm", "property": "band gap", "method": {"name": "HSE06, without phonons or spin–orbit coupling", "program": "dft", "known_error": "In our tests HSE06 closed several narrow gaps, of up to 0.3 eV, and an optical one of 0.75 eV. A zero can also be false where the real crystal has a lower symmetry."}, "notes": ["The run keeps the crystal's symmetry, so it could miss a gap that needs orbitals or charges to order.", "The remaining notes are on the crystal's structure and ground state.", "r²SCAN puts Eu's filled 4f levels too high, which narrows the gap of a compound of divalent Eu or closes it, and its volume can be 5% too small.", "r²SCAN can choose the wrong magnetic order in a metal."], "values": {"band_gap_eV": 0.0}, "structure": {"origin_choice": 2, "cell": {"a": 4.464, "c": 9.817}, "sites": [["Eu", "2c", 0.25, 0.25, 0.2513], ["Pt", "2a", 0.75, 0.25, 0], ["Pt", "2c", 0.25, 0.25, 0.6186], ["As", "2b", 0.75, 0.25, 0.5], ["As", "2c", 0.25, 0.25, 0.8696]], "relaxed_in": "r²SCAN", "starting_structure": "a calculated one from the Materials Project"}, "ground_state": {"method": "r²SCAN", "program": "dft", "energy_above_hull_meV_per_atom": 70, "band_gap_eV": 0.0, "band_gap_with_spin_orbit_eV": 0.0, "magnetic_order": "antiferromagnetic"}, "run_times": {"this_property": ["HSE06 single point with band energies, 2 runs (20 atoms, 75 k-points, bands at 15 k-points, spin-polarised): 22 to 25 min each on 32 vCPUs (AMD EPYC).", "PBEsol+U single point, 2 runs (20 atoms, 8 k-points, spin-polarised): 17 to 18 s each on 4 vCPUs (AMD EPYC).", "PBEsol+U search for the lowest filling of the orbitals (20 atoms, 8 k-points, spin-polarised, light settings): 42 s on 4 vCPUs (AMD EPYC).", "Together these used 25 vCPU-hours."]}}